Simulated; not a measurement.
{"material": "Pb(001) on Ta₂C(01−11) (anti-CdI₂ structure)", "family": "metal films on conducting carbides and nitrides", "design": {"metal": "Pb(001)", "substrate": "Ta2C(01-11)"}, "interface": "Pb(001) on Ta₂C(01−11) (anti-CdI₂ structure)", "metal_structure": "fcc", "model": "A clean film on a clean face, at 0 K. It is strained to a common cell with at least six of its atoms to a layer, and never to a smaller one or a multiple of that, even where the two lattices match, so it usually meets the face at many different sites. The work of adhesion is the work to part them, or twice the metal's surface energy if that is less. The contact angle follows from it by the Young–Dupré equation.", "method": "r²SCAN+rVV10 with PAW at 450 eV, in the DFT code. The learned potential PET-MAD searched for the face's reconstruction and the film's placing, and DFT relaxed the lowest that it found, with the ceramic's lower half held and the film's outer layers rigid. There is no dipole correction. Each material's crystal and surface energy, and an insulator's band edges, were calculated once beforehand, and aren't among this design's timed runs.", "check_against_measurements": {"summary": "The work of adhesion was compared with published wetting, mostly read at second hand (Samsonov 1980, Xiao 1996, Nicholas 1998, Frage 2002, and others). Nearly all is of liquid drops, whose works were divided by 0.78, the median ratio of the liquids' measured tensions to the calculated surface energies. Only six pairs on these crystals were scored, too few for a verdict. Changes between Ag, Cu, Co and Ni on TiN were 0.89 J/m² off, against 1.68 for predicting none. The one change of substrate was 2.7 J/m² off, against a single doubtful angle for Co on ZrN, so the least change is supported only for a change of metal. On TiN and TiC, Ag, Cu, Co and Sn came out 0.5 to 1.2 J/m² too high. Pairs that reacted in the laboratory or were disputed were left out, though some are allowed here, such as Co on TiC. The angle was not scored, and the height is unchecked. Those six are all on the rock salt structure. Two that were found later, Cu on Mo₂C and Ag on Ti₂SnC, were missed by 0.1 and 0.2 J/m². The second was calculated to wet fully, so its value is just twice silver's surface energy. The other structures are unchecked, as are films of Sb, Bi and compounds.", "properties": {"work of adhesion": {"bar": "missed, with an error in a change of 1.30 J/m² where at most 0.45 was allowed, on 4 independent changes where 8 were needed", "least_change_taken_as_resolved": "1.5 J/m²"}}}, "caution": "Some of these results are doubtful; see the notes after them.", "work_of_adhesion_J_per_m2": 0.93, "work_to_part_J_per_m2": 1.68, "work_to_part_before_sides_relax_J_per_m2": 2.1, "work_to_part_by_PET_MAD_J_per_m2": 1.37, "given_back_as_sides_relax_J_per_m2": {"film": 0.31, "ceramic": 0.11}, "contact_angle_degrees": 0, "metal_surface_energy_J_per_m2": 0.47, "ceramic_surface_energy_mean_of_both_faces_J_per_m2": 3.0, "first_layer_above_highest_ceramic_atom_angstrom": 2.4, "first_layer_to_nearest_ceramic_atom": {"Pb–Ta": {"least_angstrom": 2.94, "mean_angstrom": 3.03, "film_atoms": 10, "film_atoms_near_the_least": 10, "near_means_within_angstrom": 0.35}, "Pb–C": {"least_angstrom": 2.55, "mean_angstrom": 3.25, "film_atoms": 10, "film_atoms_near_the_least": 3, "near_means_within_angstrom": 0.35}}, "in_the_top_angstrom_of_a_cell_of_the_bare_face": "1 C and 2 Ta", "area_angstrom2": 122.0, "film_principal_strains": [0.0438, -0.0475], "angle_as_laid_between_film_shortest_in_plane_bond_and_face_shortest_repeat_degrees": 8.9, "k_mesh": [3, 2, 1], "crystals": ["Ta₂C is indexed in P-3m1, with a = 3.103 Å, c = 4.933 Å, as DFT relaxed it. It started from the Crystallography Open Database's entry 8101059, which PET-MAD relaxed first."], "structure_relaxed_by_PET_MAD": {"cell_angstrom": [[-7.757, 5.617, 0.0], [-6.206, -11.234, 0.0], [0.0, 0.0, 28.813]], "elements": ["Ta", "Ta", "Ta", "Ta", "Ta", "Ta", "Ta", "C", "C", "C", "C", "C", "C", "C", "Ta", "Ta", "Ta", "Ta", "Ta", "Ta", "Ta", "Ta", "Ta", "Ta", "Ta", "Ta", "Ta", "Ta", "C", "C", "C", "C", "C", "C", "C", "Ta", "Ta", "Ta", "Ta", "Ta", "Ta", "Ta", "Ta", "Ta", "Ta", "Ta", "Ta", "Ta", "Ta", "C", "C", "C", "C", "C", "C", "C", "Ta", "Ta", "Ta", "Ta", "Ta", "Ta", "Ta", "Ta", "Ta", "Ta", "Ta", "Ta", "Ta", "Ta", "C", "C", "C", "C", "C", "C", "C", "Ta", "Ta", "Ta", "Ta", "Ta", "Ta", "Ta", "Pb", "Pb", "Pb", "Pb", "Pb", "Pb", "Pb", "Pb", "Pb", "Pb", "Pb", "Pb", "Pb", "Pb", "Pb", "Pb", "Pb", "Pb", "Pb", "Pb", "Pb", "Pb", "Pb", "Pb", "Pb", "Pb", "Pb", "Pb", "Pb", "Pb", "Pb", "Pb", "Pb", "Pb", "Pb", "Pb", "Pb", "Pb", "Pb", "Pb"], "positions_angstrom": [[-9.308, -4.563, 5.564], [-6.205, -4.563, 5.564], [-7.757, 1.054, 5.564], [-3.102, -4.563, 5.564], [-4.654, 1.054, 5.564], [-1.551, 1.054, 5.564], [-12.411, -4.563, 5.564], [-10.86, -3.072, 5.5], [-7.757, -3.072, 5.5], [-9.308, 2.546, 5.5], [-4.654, -3.072, 5.5], [-6.205, 2.546, 5.5], [-9.308, -8.689, 5.5], [-6.205, -8.689, 5.5], [-9.308, -1.592, 5.847], [-6.206, -1.592, 5.847], [-7.757, 4.025, 5.847], [-3.103, -1.592, 5.847], [-10.86, -7.21, 5.847], [-7.757, -7.21, 5.847], [-4.654, -7.21, 5.847], [-10.86, -3.292, 7.819], [-7.757, -3.292, 7.819], [-9.309, 2.325, 7.819], [-4.654, -3.292, 7.819], [-6.206, 2.325, 7.819], [-9.309, -8.91, 7.819], [-6.206, -8.91, 7.819], [-9.308, -1.761, 7.987], [-6.206, -1.761, 7.987], [-7.757, 3.856, 7.987], [-3.103, -1.761, 7.987], [-10.86, -7.378, 7.987], [-7.757, -7.378, 7.987], [-4.654, -7.378, 7.987], [-10.86, -0.232, 8.174], [-7.757, -0.232, 8.174], [-1.551, -0.232, 8.174], [-4.654, -0.232, 8.174], [-12.411, -5.849, 8.174], [-9.308, -5.849, 8.174], [-6.206, -5.849, 8.174], [-9.306, -1.994, 10.184], [-6.206, -1.994, 10.185], [-7.759, 3.616, 10.19], [-3.108, -1.998, 10.19], [-10.863, -7.621, 10.193], [-7.762, -7.616, 10.178], [-4.657, -7.616, 10.185], [-10.861, -0.465, 10.375], [-7.755, -0.463, 10.382], [-1.552, -0.467, 10.374], [-4.656, -0.466, 10.392], [-12.411, -6.087, 10.382], [-9.312, -6.082, 10.372], [-6.207, -6.085, 10.38], [-10.865, -4.56, 10.5], [-7.761, -4.564, 10.491], [-9.309, 1.055, 10.501], [-4.657, -4.564, 10.501], [-6.204, 1.054, 10.519], [-3.111, 1.051, 10.505], [-6.206, -10.181, 10.499], [-10.88, -0.622, 12.525], [-7.747, -0.615, 12.543], [-1.549, -0.606, 12.515], [-4.652, -0.619, 12.556], [-12.412, -6.226, 12.534], [-9.321, -6.218, 12.514], [-6.23, -6.228, 12.525], [-10.865, -4.734, 12.753], [-7.767, -4.736, 12.747], [-9.299, 0.886, 12.712], [-4.666, -4.74, 12.744], [-6.192, 0.864, 12.787], [-3.082, 0.867, 12.76], [-6.197, -10.35, 12.749], [-9.307, -3.268, 12.836], [-6.213, -3.279, 12.838], [-7.725, 2.34, 12.87], [-3.106, -3.272, 12.857], [-4.63, 2.327, 12.91], [-7.758, -8.887, 12.824], [-12.407, -3.26, 12.864], [-14.2, -4.386, 15.504], [-12.444, -1.224, 15.21], [-16.247, -1.658, 15.241], [-19.814, -2.012, 15.355], [-9.077, 3.62, 15.287], [-12.34, 3.126, 15.377], [-15.541, 3.299, 15.336], [-10.73, -4.231, 15.54], [-11.861, 6.366, 15.72], [-9.457, 0.363, 15.246], [-12.524, -6.057, 18.215], [-9.473, -2.219, 18.197], [-12.938, -2.646, 18.226], [-16.593, -3.288, 18.269], [-6.27, 1.765, 18.164], [-9.794, 1.177, 18.396], [-13.145, 0.694, 17.801], [-16.412, 0.084, 18.061], [-9.82, 4.574, 18.196], [-13.616, 4.092, 18.161], [-14.605, -4.623, 20.836], [-11.347, -0.691, 20.836], [-14.915, -1.252, 20.836], [-18.483, -1.814, 20.836], [-8.089, 3.241, 20.836], [-11.657, 2.68, 20.836], [-15.225, 2.118, 20.836], [-11.036, -4.061, 20.836], [-11.967, 6.05, 20.836], [-7.779, -0.129, 20.836], [-12.666, -6.027, 23.313], [-9.408, -2.095, 23.313], [-12.976, -2.657, 23.313], [-16.544, -3.218, 23.313], [-6.15, 1.837, 23.313], [-9.718, 1.275, 23.313], [-13.286, 0.714, 23.313], [-16.854, 0.152, 23.313], [-10.028, 4.646, 23.313], [-13.596, 4.084, 23.313]]}, "structure_relaxed_by_DFT": {"cell_angstrom": [[-7.757, 5.617, 0.0], [-6.206, -11.234, 0.0], [0.0, 0.0, 28.813]], "elements": ["Ta", "Ta", "Ta", "Ta", "Ta", "Ta", "Ta", "C", "C", "C", "C", "C", "C", "C", "Ta", "Ta", "Ta", "Ta", "Ta", "Ta", "Ta", "Ta", "Ta", "Ta", "Ta", "Ta", "Ta", "Ta", "C", "C", "C", "C", "C", "C", "C", "Ta", "Ta", "Ta", "Ta", "Ta", "Ta", "Ta", "Ta", "Ta", "Ta", "Ta", "Ta", "Ta", "Ta", "C", "C", "C", "C", "C", "C", "C", "Ta", "Ta", "Ta", "Ta", "Ta", "Ta", "Ta", "Ta", "Ta", "Ta", "Ta", "Ta", "Ta", "Ta", "C", "C", "C", "C", "C", "C", "C", "Ta", "Ta", "Ta", "Ta", "Ta", "Ta", "Ta", "Pb", "Pb", "Pb", "Pb", "Pb", "Pb", "Pb", "Pb", "Pb", "Pb", "Pb", "Pb", "Pb", "Pb", "Pb", "Pb", "Pb", "Pb", "Pb", "Pb", "Pb", "Pb", "Pb", "Pb", "Pb", "Pb", "Pb", "Pb", "Pb", "Pb", "Pb", "Pb", "Pb", "Pb", "Pb", "Pb", "Pb", "Pb", "Pb", "Pb"], "positions_angstrom": [[-9.308, -4.563, 5.564], [-6.205, -4.563, 5.564], [-7.757, 1.054, 5.564], [-3.102, -4.563, 5.564], [-4.654, 1.054, 5.564], [-1.551, 1.054, 5.564], [-12.411, -4.563, 5.564], [-10.86, -3.072, 5.5], [-7.757, -3.072, 5.5], [-9.308, 2.546, 5.5], [-4.654, -3.072, 5.5], [-6.205, 2.546, 5.5], [-9.308, -8.689, 5.5], [-6.205, -8.689, 5.5], [-9.308, -1.592, 5.847], [-6.206, -1.592, 5.847], [-7.757, 4.025, 5.847], [-3.103, -1.592, 5.847], [-10.86, -7.21, 5.847], [-7.757, -7.21, 5.847], [-4.654, -7.21, 5.847], [-10.86, -3.292, 7.819], [-7.757, -3.292, 7.819], [-9.309, 2.325, 7.819], [-4.654, -3.292, 7.819], [-6.206, 2.325, 7.819], [-9.309, -8.91, 7.819], [-6.206, -8.91, 7.819], [-9.308, -1.761, 7.987], [-6.206, -1.761, 7.987], [-7.757, 3.856, 7.987], [-3.103, -1.761, 7.987], [-10.86, -7.378, 7.987], [-7.757, -7.378, 7.987], [-4.654, -7.378, 7.987], [-10.86, -0.232, 8.174], [-7.757, -0.232, 8.174], [-1.551, -0.232, 8.174], [-4.654, -0.232, 8.174], [-12.411, -5.849, 8.174], [-9.308, -5.849, 8.174], [-6.206, -5.849, 8.174], [-9.306, -1.99, 10.157], [-6.201, -1.99, 10.158], [-7.756, 3.619, 10.162], [-3.104, -1.996, 10.162], [-10.858, -7.618, 10.16], [-7.759, -7.612, 10.158], [-4.656, -7.611, 10.159], [-10.857, -0.449, 10.348], [-7.75, -0.452, 10.363], [-1.548, -0.458, 10.349], [-4.649, -0.455, 10.358], [-12.409, -6.077, 10.344], [-9.309, -6.073, 10.341], [-6.207, -6.068, 10.345], [-10.863, -4.534, 10.486], [-7.766, -4.53, 10.486], [-9.296, 1.079, 10.499], [-4.657, -4.538, 10.494], [-6.192, 1.085, 10.516], [-3.101, 1.083, 10.502], [-6.202, -10.154, 10.492], [-10.881, -0.626, 12.483], [-7.735, -0.631, 12.503], [-1.544, -0.623, 12.482], [-4.637, -0.62, 12.508], [-12.399, -6.24, 12.473], [-9.313, -6.233, 12.471], [-6.231, -6.23, 12.478], [-10.852, -4.767, 12.715], [-7.766, -4.752, 12.722], [-9.294, 0.874, 12.69], [-4.666, -4.746, 12.722], [-6.186, 0.845, 12.756], [-3.066, 0.848, 12.731], [-6.177, -10.389, 12.721], [-9.318, -3.274, 12.842], [-6.216, -3.284, 12.836], [-7.718, 2.319, 12.883], [-3.1, -3.282, 12.848], [-4.607, 2.319, 12.903], [-7.722, -8.905, 12.842], [-12.387, -3.278, 12.871], [-14.309, -4.355, 15.471], [-12.588, -1.29, 15.108], [-16.298, -1.676, 15.166], [-19.793, -1.94, 15.224], [-9.067, 3.532, 15.202], [-12.328, 3.261, 15.243], [-15.512, 3.092, 15.283], [-10.788, -4.132, 15.506], [-12.008, 6.489, 15.68], [-9.446, 0.213, 15.144], [-12.717, -6.05, 18.064], [-9.418, -2.147, 18.073], [-12.874, -2.65, 18.147], [-16.637, -3.28, 18.146], [-6.183, 1.786, 18.132], [-9.795, 1.253, 18.295], [-13.237, 0.652, 17.705], [-16.502, 0.155, 17.965], [-9.912, 4.646, 18.038], [-13.617, 4.11, 18.016], [-14.622, -4.614, 20.633], [-11.364, -0.682, 20.633], [-14.932, -1.244, 20.633], [-18.5, -1.806, 20.633], [-8.106, 3.25, 20.633], [-11.674, 2.688, 20.633], [-15.242, 2.126, 20.633], [-11.053, -4.053, 20.633], [-11.984, 6.058, 20.633], [-7.795, -0.121, 20.633], [-12.682, -6.019, 23.11], [-9.424, -2.087, 23.11], [-12.993, -2.648, 23.11], [-16.561, -3.21, 23.11], [-6.166, 1.845, 23.11], [-9.735, 1.284, 23.11], [-13.303, 0.722, 23.11], [-16.871, 0.16, 23.11], [-10.045, 4.654, 23.11], [-13.613, 4.092, 23.11]]}, "work_of_adhesion_is_capped": "The calculated work to part is larger than the metal's own work of cohesion, so the work of adhesion is the latter. The work to part is the interface's, and a margin of under about 0.1 J/m² doesn't settle which would break first.", "notes_on_the_results": {"warnings": ["The first layer's atoms have moved sideways against one another by 0.8 Å in rms, so that layer has turned or rearranged under the rest of the film, and the results are for that structure. In PET-MAD this placing takes 1.37 J/m² to part, against a median of 1.36 for all 16."]}, "run_times": ["search of a film's placings with PET-MAD (124 atoms): 84 s on 16 vCPUs (AMD EPYC).", "r²SCAN+rVV10 relaxation of a slab, 6 runs (40 to 124 atoms): 37 to 778 s each on 16 vCPUs (AMD EPYC, Intel Xeon)."]}